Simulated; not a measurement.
{"series": "Al(CH3CH(CH2)CH3)2Br* → Al(CH3CH(CH2)CH3)2* + Br* (CH3CH(CH2)CH3 is isobutyl, C4H9), on the clean faces of conductors", "what_changes": "the face", "about": "These values are gathered from the members' own records, and the series may have further members that aren't given here. A pair of members is compared in the methods that have both. The methods disagree on it if two put it in opposite orders, each by more than any stated margin, and it's otherwise too close to tell if one is within that margin. Signs are counted likewise. A percentage is null where the mean size is within the margin. Agreement between methods doesn't show that they're right.", "quantities": [{"quantity": "the reaction's energy, in eV", "methods_and_checks": ["Plane-wave PAW DFT. rev-vdW-DF2 made the structures and vibrations, from starts that learned potentials proposed, and r²SCAN+rVV10, optB88-vdW and RPBE are single points on those structures. optB88-vdW is close kin to rev-vdW-DF2, so their agreement shows little, and RPBE has no dispersion, so it binds large fragments too weakly. A star marks what is adsorbed. Each fragment is alone in its cell on a clean face, where a film that grows is crowded and rough. Energies are electronic, with no zero-point energy unless they say so. Against 9 binding energies of H, O and small molecules on Ru, Rh and Ir, derived from measurements, the mean absolute error was 0.33 eV (29% of the mean size) in rev-vdW-DF2, 0.49 (43%) in r²SCAN+rVV10, 0.33 (29%) in optB88-vdW and 0.29 (25%) in RPBE. In rev-vdW-DF2, all of them were too strong. RPBE's error is mostly that of NH₃ and two alkanes, which it binds too weakly or not at all. In rev-vdW-DF2, 7 differences between them of over 0.2 eV (0.61 on average) were 25% off, and 100% had the right sign. So rev-vdW-DF2 missed our pass mark (0.2 eV and 25%, with differences under 50% off and 85% right in sign). Trends between faces are barely tested. No measured case had a halogen, a precursor or a large ligand, or was on Mo or a compound. In all 26 whole reactions that were checked against tabulated enthalpies (of metal halides, carbonyls and RuO₄), all four methods put the way from the gaseous precursor to the film too far uphill, by a mean 1.6 to 1.9 eV a molecule (47% to 57% of the mean size). Their spread doesn't show this error, and how it's shared among the steps is unknown."], "members": [{"member": "Al₃Sc(111)", "rev-vdW-DF2": -0.17, "optB88-vdW": -0.14, "RPBE": -0.25}, {"member": "Al₃Ta(110)", "rev-vdW-DF2": 0.25, "r²SCAN+rVV10": 0.35, "optB88-vdW": 0.23, "RPBE": 0.14}, {"member": "Al₃Ti(110)", "rev-vdW-DF2": -0.06, "r²SCAN+rVV10": -0.01, "optB88-vdW": -0.09, "RPBE": -0.26}, {"member": "D0₂₃-ZrAl₃(110)", "rev-vdW-DF2": -0.14, "r²SCAN+rVV10": -0.12, "optB88-vdW": -0.12, "RPBE": -0.28}, {"member": "γ-TiAl(110)", "rev-vdW-DF2": 0.06, "r²SCAN+rVV10": 0.1, "optB88-vdW": 0.08, "RPBE": -0.01}]}, {"quantity": "the barrier, as the rise from the reactants to the highest of them, the top and the products, in eV", "methods_and_checks": ["Plane-wave PAW DFT. rev-vdW-DF2 made the structures and vibrations, from starts that learned potentials proposed, and r²SCAN+rVV10, optB88-vdW and RPBE are single points on those structures. optB88-vdW is close kin to rev-vdW-DF2, so their agreement shows little, and RPBE has no dispersion, so it binds large fragments too weakly. A star marks what is adsorbed. Each fragment is alone in its cell on a clean face, where a film that grows is crowded and rough. Energies are electronic, with no zero-point energy unless they say so. Against 15 barriers of small molecules on Ru, Rh, Ir and NiAl, derived from measurements (three are those of functionals that match molecular beams, one of them RPBE), the mean absolute error was 0.41 eV (46% of the mean size) in rev-vdW-DF2, 0.50 (55%) in r²SCAN+rVV10, 0.35 (39%) in optB88-vdW and 0.16 (18%) in RPBE. On average rev-vdW-DF2 put the 7 from the gas 0.56 eV (77%) too low, the 5 splittings on the surface 0.29 eV (31%) too low and the 3 recombinations 0.28 eV (22%) too high. In rev-vdW-DF2, 29 differences between them of over 0.2 eV (0.87 on average) were 58% off, and 86% had the right sign. So rev-vdW-DF2 missed our pass mark (0.2 eV and 25%, with differences under 50% off and 85% right in sign). RPBE met it. Trends between faces are barely tested. No measured case had a halogen, a precursor or a large ligand, or was on Mo or a silicide. In all 26 whole reactions that were checked against tabulated enthalpies (of metal halides, carbonyls and RuO₄), all four methods put the way from the gaseous precursor to the film too far uphill, by a mean 1.6 to 1.9 eV a molecule (47% to 57% of the mean size). Their spread doesn't show this error, and how it's shared among the steps is unknown."], "members": [{"member": "Al₃Sc(111)", "note": "On the lowest proposed path DFT found no saddle, and its start relaxed straight to the products.", "r²SCAN+rVV10": 0.05, "optB88-vdW": 0.05, "RPBE": 0.01}, {"member": "Al₃Ta(110)", "rev-vdW-DF2": 0.28, "r²SCAN+rVV10": 0.35, "optB88-vdW": 0.28, "RPBE": 0.14}, {"member": "Al₃Ti(110)", "rev-vdW-DF2": 0.06, "r²SCAN+rVV10": 0.08, "optB88-vdW": 0.06, "RPBE": 0.06}, {"member": "D0₂₃-ZrAl₃(110)", "r²SCAN+rVV10": 0.21, "optB88-vdW": 0.17, "RPBE": 0.17}, {"member": "γ-TiAl(110)", "rev-vdW-DF2": 0.13, "r²SCAN+rVV10": 0.16, "optB88-vdW": 0.14, "RPBE": 0.1}]}]}